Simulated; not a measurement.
{"formula": "RbKIn2O2", "space_group": "Cm", "property": "Bader charges", "method": {"name": "r²SCAN, with Bader's analysis of the density", "program": "our DFT code", "known_error": "In our tests on over 100 crystals, our DFT code's and VASP's mean charges of an element differed by 0.01 e in the median, and by about 0.3 e at most, in perchlorates, where our DFT code's match a calculation with all the electrons."}, "notes": ["A Bader charge is not an oxidation state: in a salt it's usually smaller, and in an alloy it also counts how the atoms share the space.", "Our own script averages the atoms' charges, and gives any maximum of the density on a bond between two like atoms of a non-metal or metalloid to those atoms.", "The remaining notes are on the crystal's structure and ground state.", "The gap of an oxide of Zn, Cd, In or tetravalent Sn in r²SCAN is often half the real one."], "structure": {"cell": {"a": 13.467, "b": 3.508, "c": 6.362, "beta": 106}, "sites": [["Rb", "2a", 0, 0, 0], ["K", "2a", 0.2371, 0, 0.6796], ["In", "2a", 0.4642, 0, 0.4867], ["In", "2a", 0.7648, 0, 0.1918], ["O", "2a", 0.365, 0, 0.1467], ["O", "2a", 0.8625, 0, 0.5353]], "relaxed_in": "r²SCAN", "starting_structure": "a calculated one from the Open Quantum Materials Database"}, "values": {"mean_charges_e": {"Rb": 0.76, "K": 0.8, "In": 0.57, "O": -1.35}, "mean_basin_volumes_Å3": {"Rb": 26.6, "K": 22.0, "In": 32.1, "O": 15.9}}, "ground_state": {"method": "r²SCAN", "program": "our DFT code", "energy_above_hull_meV_per_atom": 45, "magnetic_order": "none"}, "run_times": {"this_property": ["Our DFT code, r²SCAN single point with Bader charges (6 atoms, 288 k-points): 30 s on 4 vCPUs (Intel Xeon)."]}}